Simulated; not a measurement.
{"formula": "CaZn2Ti8O19", "space_group": "P1", "property": "band gap", "method": {"name": "HSE06, without phonons or spin–orbit coupling, but for the values that name the coupling", "program": "dft"}, "notes": ["Coordinates of k are in the reciprocal axes of the conventional cell."], "structure": {"cell": {"a": 9.198, "b": 9.218, "c": 9.22, "alpha": 68.43, "beta": 68.47, "gamma": 68.54}, "sites": [["Ca", "1a", 0.0214, 0.0212, 0.0043], ["Ca", "1a", 0.4948, 0.5029, 0.5041], ["Zn", "1a", 0.1279, 0.0126, 0.349], ["Zn", "1a", 0.3078, 0.3087, 0.3108], ["Zn", "1a", 0.688, 0.6895, 0.6941], ["Zn", "1a", 0.9843, 0.6532, 0.8707], ["Ti", "1a", 0.01, 0.3563, 0.1354], ["Ti", "1a", 0.0739, 0.6456, 0.4805], ["Ti", "1a", 0.1495, 0.3123, 0.715], ["Ti", "1a", 0.2712, 0.8506, 0.7001], ["Ti", "1a", 0.2958, 0.7227, 0.1546], ["Ti", "1a", 0.3441, 0.1343, 0.0215], ["Ti", "1a", 0.35, 0.5282, 0.927], ["Ti", "1a", 0.4698, 0.0751, 0.6487], ["Ti", "1a", 0.5141, 0.9208, 0.3674], ["Ti", "1a", 0.6383, 0.4721, 0.0826], ["Ti", "1a", 0.6522, 0.8651, 0.9869], ["Ti", "1a", 0.6971, 0.2791, 0.8544], ["Ti", "1a", 0.717, 0.1509, 0.3103], ["Ti", "1a", 0.8433, 0.711, 0.2836], ["Ti", "1a", 0.8732, 0.9822, 0.6533], ["Ti", "1a", 0.9157, 0.3588, 0.5295], ["O", "1a", 0.053, 0.8638, 0.7607], ["O", "1a", 0.0653, 0.7164, 0.2428], ["O", "1a", 0.0824, 0.5347, 0.6975], ["O", "1a", 0.1338, 0.385, 0.4883], ["O", "1a", 0.1429, 0.5052, 0.0011], ["O", "1a", 0.1525, 0.2361, 0.9424], ["O", "1a", 0.2141, 0.2167, 0.2092], ["O", "1a", 0.2374, 0.9418, 0.1369], ["O", "1a", 0.2407, 0.0655, 0.722], ["O", "1a", 0.2811, 0.7565, 0.936], ["O", "1a", 0.2903, 0.6387, 0.3753], ["O", "1a", 0.3009, 0.9157, 0.4676], ["O", "1a", 0.3593, 0.6264, 0.7114], ["O", "1a", 0.3729, 0.2934, 0.6334], ["O", "1a", 0.3881, 0.4858, 0.14], ["O", "1a", 0.4566, 0.2978, 0.9243], ["O", "1a", 0.4813, 0.0139, 0.8636], ["O", "1a", 0.4825, 0.135, 0.3925], ["O", "1a", 0.5093, 0.9885, 0.1431], ["O", "1a", 0.5129, 0.864, 0.6138], ["O", "1a", 0.5407, 0.7004, 0.0807], ["O", "1a", 0.6094, 0.5124, 0.8677], ["O", "1a", 0.6228, 0.7073, 0.372], ["O", "1a", 0.6273, 0.3724, 0.3], ["O", "1a", 0.6974, 0.0805, 0.5434], ["O", "1a", 0.7004, 0.3711, 0.632], ["O", "1a", 0.7069, 0.2401, 0.0724], ["O", "1a", 0.7553, 0.0598, 0.8478], ["O", "1a", 0.7584, 0.932, 0.2915], ["O", "1a", 0.7721, 0.796, 0.7899], ["O", "1a", 0.8347, 0.7693, 0.0679], ["O", "1a", 0.8544, 0.4768, 0.0198], ["O", "1a", 0.861, 0.6111, 0.5167], ["O", "1a", 0.9174, 0.4585, 0.3034], ["O", "1a", 0.9294, 0.2824, 0.7657], ["O", "1a", 0.9348, 0.1595, 0.2285], ["O", "1a", 0.976, 0.1462, 0.5221], ["O", "1a", 0.9977, 0.8526, 0.5]], "relaxed_in": "r²SCAN", "starting_structure": "a calculated one from the Materials Project"}, "values": {"band_gap_eV": 4.34, "gap_type": "direct", "valence_top_at": "zone-boundary point k = (0.5, 0, 0.5)", "conduction_bottom_at": "zone-boundary point k = (0.5, 0, 0.5)", "least_direct_gap_eV": 4.34, "band_gap_with_spin_orbit_eV": 4.33}, "ground_state": {"method": "r²SCAN", "program": "dft", "energy_above_hull_meV_per_atom": 12, "band_gap_eV": 3.05, "magnetic_order": "none"}, "notes_on_the_results": {"notes": ["The valence bands are as high at the zone-boundary point k = (0.5, 0, 0), to within 0.01 eV.", "The gap with spin–orbit coupling is HSE06's, less the 0.01 eV that the coupling takes from the gap in r²SCAN on this structure."], "on_the_method": {"known_error": "In our tests on 35 oxides of early transition metals to which it gave over 4 eV, HSE06's gap was always wider than the measured one, mostly an edge of absorption, by 1.0 eV on average."}}, "run_times": {"this_property": ["HSE06 single point with band energies (60 atoms, 12 k-points, bands at 6 k-points): 2.6 min on 32 vCPUs (Intel Xeon).", "r²SCAN+SOC single point with band energies (60 atoms, 3×3×3 k-mesh, with a search for the band edges over many further k-points): 15 min on 16 vCPUs (Intel Xeon).", "Together these used 5.4 vCPU-hours.", "Of these, the runs added for a study of the band edges with spin–orbit coupling (methods run: r²SCAN+SOC) used 4.0 vCPU-hours.", "A calculation may also rest on runs that weren't added for it."]}}